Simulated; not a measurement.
{"formula": "FeB4", "space_group": "Pnnm", "property": "Bader charges", "method": {"name": "r²SCAN, with Bader's analysis of the density", "program": "our DFT code", "known_error": "In our tests on over 100 crystals, our DFT code's and VASP's mean charges of an element differed by 0.01 e in the median, and by about 0.3 e at most, in perchlorates, where our DFT code's match a calculation with all the electrons."}, "notes": ["Sites are numbered by element in the order of the structure's list, and are given only where an element's atoms differ by 0.05 e or more.", "A Bader charge is not an oxidation state: in a salt it's usually smaller, and in an alloy it also counts how the atoms share the space.", "Our own script averages the atoms' charges, and gives any maximum of the density on a bond between two like atoms of a non-metal or metalloid to those atoms.", "Electrons between the atoms, as in an electride, count as an atom's unless the density has a maximum there.", "The remaining notes are on the crystal's structure and ground state.", "The measured crystal that matches it was made under high pressure, and may be only metastable at normal pressure.", "r²SCAN puts the magnetic metals Cr, Fe and Co too low in energy beside many of their compounds, so one that has been made can seem unstable, most of all where that element is among its competing phases."], "caution": "The crystal's structure or ground state is in some doubt; see the notes after the results.", "values": {"mean_charges_e": {"Fe": 0.52, "B": -0.13}, "charges_of_unlike_sites_e": {"B1": -0.05, "B2": -0.21}, "mean_basin_volumes_Å3": {"Fe": 8.0, "B": 6.9}}, "structure": {"cell": {"a": 4.515, "b": 5.251, "c": 2.997}, "sites": [["Fe", "2a", 0, 0, 0], ["B", "4g", 0.1618, 0.3731, 0], ["B", "4g", 0.2478, 0.6874, 0]], "relaxed_in": "r²SCAN", "starting_structure": "a measured one from the Crystallography Open Database"}, "ground_state": {"method": "r²SCAN", "program": "our DFT code", "energy_above_hull_meV_per_atom": 14, "magnetic_order": "ferromagnetic", "kind_of_order_is_decided_in_this_method": false}, "notes_on_the_results": {"notes": ["The remaining notes are on the crystal's structure and ground state.", "The magnetic order is undecided, since the lowest states are too close to rank with confidence. DFT often gives a metal weak moments that the real one lacks, so this one's may not be real."]}, "run_times": {"this_property": ["Our DFT code, r²SCAN single point with Bader charges (10 atoms, 1,232 k-points, spin-polarised): 41 s on 16 vCPUs (AMD EPYC)."]}}